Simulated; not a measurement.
{"formula": "Rb4La3PuO8", "space_group": "R-3m", "property": "magnetic ground state among collinear orders", "method": {"name": "r²SCAN", "program": "dft", "known_error": "On compounds of Ce, Yb and the actinides in our tests, it told rightly whether a magnet has a net moment or is an antiferromagnet in 29 of 41, and gave moments to 30 of 43 that have no magnetic order."}, "notes": ["The moments are spins alone, and a site's is that within a sphere whose radius is about 0.4 of its atom's shortest bond.", "The values with spin–orbit coupling rest on a further run, with no atom moved and the spins started along c. All the others leave it out. A small change in an actinide's spin doesn't show that the coupling matters little.", "A partly filled 5f shell has several states in r²SCAN, and a calculation can end in one that is up to 0.1 eV per atom above the lowest, with another gap and another ranking of the magnetic orders.", "The moments on plutonium are the spins alone, without the orbital moment, which opposes the spin and is usually as large or larger. The real moments on plutonium, and their order, may be quite different, or they may vanish. With five 5f electrons plutonium's real moment is about 1 μB at most, and with six it is zero, so a larger spin here doesn't mean a larger real moment.", "r²SCAN puts the filled 5f levels of plutonium too high and the empty ones too low, so the real gap may be much wider than r²SCAN's, as it was by 1.5 to 2 eV in our tests of three dioxides.", "With spin–orbit coupling a gap in r²SCAN is usually too narrow, so it needn't be nearer the real one than the gap without."], "caution": "Some of these results are doubtful; see the notes after them.", "structure": {"cell": {"a": 7.418, "c": 19.587}, "sites": [["Rb", "3a", 0, 0, 0], ["Rb", "9e", 0.5, 0, 0], ["La", "9d", 0.5, 0, 0.5], ["Pu", "3b", 0, 0, 0.5], ["O", "6c", 0, 0, 0.2275], ["O", "18h", 0.1634, 0.8366, 0.5605]], "relaxed_in": "r²SCAN", "starting_structure": "a calculated one from the Alexandria database"}, "values": {"magnetic_order": "ferromagnetic", "kind_of_order_is_decided_in_this_method": false, "net_moment_μB_per_formula_unit": 5.0, "magnetisation_T": 0.19, "site_moments_μB": {"Pu": 4.41}, "with_spin_orbit": {"sizes_of_spin_moments_μB": {"Pu": 4.24}, "net_spin_moment_μB_per_formula_unit": 4.85}, "without_it_on_the_same_k_points": {"sizes_of_spin_moments_μB": {"Pu": 4.41}, "net_spin_moment_μB_per_formula_unit": 5.0}, "list_of_orders_from_another_structure_or_filling": [{"order": "spins opposed in none of the Pu–Pu pairs at 7.42 Å and all at 7.81 Å", "energy_meV_per_magnetic_atom": 0.0}, {"order": "parallel spins", "energy_meV_per_magnetic_atom": 0}, {"order": "spins opposed in 2/3 of the Pu–Pu pairs at 7.42 Å and 2/3 at 7.81 Å", "energy_meV_per_magnetic_atom": 0.5}, {"order": "spins opposed in 2/3 of the Pu–Pu pairs at 7.42 Å and 1/3 at 7.81 Å", "energy_meV_per_magnetic_atom": 0.5}]}, "ground_state": {"method": "r²SCAN", "program": "dft", "energy_above_hull_meV_per_atom": 5}, "notes_on_the_results": {"notes": ["By their coarse meshes of k-points, the list's energies can be several meV off.", "The runs in the list of orders had another structure, spin state or filling of the orbitals than the ground state, so their energies don't measure the coupling of its spins.", "The magnetic order is undecided, since the lowest states are too close to rank with confidence. One of them has opposed spins and no net moment, and the values are for another. The spins lie 7.4 Å or more apart and hardly couple, so they would be paramagnetic at all but the lowest temperatures.", "This is the lowest state found from ten collinear starts. The list's distances and energies, per Pu, are from rougher runs with fewer k-points, on one structure close to the final one. With the two compared states relaxed and with the full k-points, the best other state lies 0.1 meV per Pu higher. In the rougher runs, an opposed order at +0.5 meV per Pu has a gap in r²SCAN that is 0.06 eV wider than parallel spins'.", "Parallel spins gain 267 meV per Pu on leaving the crystal's symmetry, under which the electrons share a degenerate level's orbitals equally. That comes from filling some of those orbitals rather than others, together with the distortion, and mostly from the filling if the atoms hardly move.", "Spin–orbit coupling, which the search of orders leaves out, splits an f shell's levels by itself, so the real crystal may gain nothing by distorting."]}}